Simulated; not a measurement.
{"formula": "La2Rh4Bi3Sb", "space_group": "P-4m2", "property": "plasma frequency and Fermi velocity", "method": {"name": "r²SCAN", "program": "The DFT code and BoltzTraP2 26.3.1", "known_error": "In our tests on 28 metals, its plasma frequencies missed the measured ones by 13% in the median and were mostly too high, most of all in the magnets Fe and FeSn, at 1.7 and 2.6 times the measured."}, "notes": ["BoltzTraP2 interpolated the bands from 1470 irreducible k-points. The sums over the Fermi surface are at 300 K, without spin–orbit coupling. The plasma frequency is Drude's, unscreened. All electrons are taken to have one mean free path λ, which isn't calculated. Correlations that make electrons heavier are left out.", "These are the figures of the magnetic order that is given, and can change much with that order.", "The remaining notes are on the crystal's structure and ground state.", "The magnetic orders were compared without spin–orbit coupling, which is strong on Rh, and can change which is lowest."], "caution": "The crystal's structure or ground state is in some doubt; see the notes after the results.", "values": {"plasma_frequency_eV": 3.46, "rms_fermi_velocity_1e5_m_per_s": 4.4, "resistivity_times_mean_free_path_1e-16_ohm_m2": 19.2, "lowest_plasma_frequency_eV": 2.43, "highest_plasma_frequency_eV": 3.88, "resistivity_times_mean_free_path_along_best_axis_1e-16_ohm_m2": 15.8, "resistivity_times_mean_free_path_along_worst_axis_1e-16_ohm_m2": 34.0, "spin_polarisation_of_current_percent": 20}, "structure": {"cell": {"a": 4.676, "c": 10.596}, "sites": [["La", "2g", 0, 0.5, 0.2464], ["Rh", "1a", 0, 0, 0], ["Rh", "1b", 0.5, 0.5, 0], ["Rh", "2g", 0, 0.5, 0.6185], ["Bi", "1c", 0.5, 0.5, 0.5], ["Bi", "2g", 0, 0.5, 0.8682], ["Sb", "1d", 0, 0, 0.5]], "relaxed_in": "r²SCAN", "starting_structure": "a calculated one from the Alexandria database"}, "ground_state": {"method": "r²SCAN", "program": "dft", "energy_above_hull_meV_per_atom": 38, "magnetic_order": "ferromagnetic", "kind_of_order_is_decided_in_this_method": false}, "notes_on_the_results": {"notes": ["The plasma frequency is 3.88 eV in the ab plane and 2.43 along c, with a root mean square of 3.46.", "The resistivity times λ is 15.8 × 10⁻¹⁶ Ω m² in the ab plane and 34.0 along c, with a harmonic mean of 19.2.", "The mean plasma frequency is 2.68 eV for the majority spin and 2.20 eV for the minority spin, which add in squares. In these sums the two spins have 0.27 and 0.28 states per eV and atom, with root-mean-square velocities of 4.84 and 3.92 × 10⁵ m/s. With one relaxation time, the current's spin polarisation is 20%, in favour of the majority spin.", "The remaining notes are on the crystal's structure and ground state.", "The magnetic order is undecided, since the lowest states are too close to rank with confidence. DFT often gives a metal weak moments that the real one lacks, so this one's may not be real."]}, "run_times": {"this_property": ["r²SCAN single point with band energies, 11 runs (10 atoms, 512 k-points, spin-polarised): from 25 s (bands at 40 k-points) to 1.8 min (bands at 594 k-points) on 16 vCPUs (AMD EPYC), summing to 13 min.", "BoltzTraP2, band interpolation and Boltzmann transport, 5 runs (10 atoms): from 4 s (13 bands, 40 irreducible k-points) to 24 s (14 bands, 1,470 irreducible k-points) on 4 vCPUs (AMD EPYC), summing to 49 s.", "Together these used 3.6 vCPU-hours."]}}